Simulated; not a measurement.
{"series": "on bare monoclinic HfO₂(-111): HfL₄ dissociates at its bond to L", "what_changes": "the ligand L", "about": "These values are gathered from the members' own records, and the series may have further members that aren't given here. A pair of members is compared in the methods that have both. The methods disagree on it if two put it in opposite orders, each by more than any stated margin, and it's otherwise too close to tell if one is within that margin. Signs are counted likewise. A percentage is null where the mean size is within the margin. Agreement between methods doesn't show that they're right.", "quantities": [{"quantity": "the adsorption energy, in eV", "methods_and_checks": ["Plane-wave PAW DFT on slabs in the DFT code, with no zero-point terms. A learned potential proposed the structures, r²SCAN+rVV10 converged them, and any other method is a single point on those. This sort of step missed our check against measurements. Against 2 measured activation energies of water's and methanol's sticking on Si(001), with zero-point terms added, r²SCAN+rVV10 was off by 0.45 eV on average (123% of their mean size), and too low in each. On the same structures the error was 0.27 eV (74%) in HSE06-D3(BJ), 0.33 eV (92%) in rev-vdW-DF2, 0.15 eV (40%) in RPBE. An apparent activation energy of sticking is only a rough measure of the saddle's energy from the gas. No precursor was checked. RPBE has no dispersion term, so can put a state that dispersion binds, as it does a large adsorbed molecule, far too high. The methods' agreement is therefore also counted without it."], "members": [{"member": "Cl", "note": "Its own record lists a doubt.", "r²SCAN+rVV10": -3.48, "HSE06-D3(BJ)": -3.72, "rev-vdW-DF2": -2.89, "RPBE": -1.02, "ωB97M-V": -3.75}, {"member": "NEtMe", "note": "Its own record lists a doubt. Its path starts with one bond already parted, for which no saddle was located. ", "r²SCAN+rVV10": -3.61, "HSE06-D3(BJ)": -3.85, "rev-vdW-DF2": -2.86, "RPBE": 0.69, "ωB97M-V": -3.99}, {"member": "NMe₂", "note": "Its own record lists a doubt. Its path starts with one bond already parted, for which no saddle was located.", "r²SCAN+rVV10": -3.91, "HSE06-D3(BJ)": -4.05, "rev-vdW-DF2": -3.16, "RPBE": -0.06, "ωB97M-V": -4.24}], "agreement": {"margin": 0.03, "all methods but RPBE": {"on_each_member's_sign": {"agree": 3, "disagree": 0}, "on_each_pair's_order": {"agree": 2, "disagree": 0, "too_close_to_tell": 1}}, "all methods": {"on_each_member's_sign": {"agree": 2, "disagree": 1}, "on_each_pair's_order": {"agree": 1, "disagree": 2}}, "HSE06-D3(BJ) against r²SCAN+rVV10": {"on_each_member's_sign": {"agree": 3, "disagree": 0}, "on_each_pair's_order": {"agree": 3, "disagree": 0}, "mean_difference": -0.207, "mean_absolute_difference_as_percent_of_the_mean_size": 5.6, "mean_absolute_difference_in_changes_between_members_as_percent_of_their_mean_size": 23.3}, "rev-vdW-DF2 against r²SCAN+rVV10": {"on_each_member's_sign": {"agree": 3, "disagree": 0}, "on_each_pair's_order": {"agree": 2, "disagree": 0, "too_close_to_tell": 1}, "mean_difference": 0.697, "mean_absolute_difference_as_percent_of_the_mean_size": 19.0, "mean_absolute_difference_in_changes_between_members_as_percent_of_their_mean_size": 37.2}, "ωB97M-V against r²SCAN+rVV10": {"on_each_member's_sign": {"agree": 3, "disagree": 0}, "on_each_pair's_order": {"agree": 3, "disagree": 0}, "mean_difference": -0.327, "mean_absolute_difference_as_percent_of_the_mean_size": 8.9, "mean_absolute_difference_in_changes_between_members_as_percent_of_their_mean_size": 25.6}, "RPBE against r²SCAN+rVV10": {"on_each_member's_sign": {"agree": 2, "disagree": 1}, "on_each_pair's_order": {"agree": 1, "disagree": 2}, "mean_difference": 3.54, "mean_absolute_difference_as_percent_of_the_mean_size": 96.5, "mean_absolute_difference_in_changes_between_members_as_percent_of_their_mean_size": 427.9}}}, {"quantity": "the reaction energy, in eV", "methods_and_checks": ["Plane-wave PAW DFT on slabs in the DFT code, with no zero-point terms. A learned potential proposed the structures, r²SCAN+rVV10 converged them, and any other method is a single point on those. This sort of step missed our check against measurements. Against 2 measured activation energies of water's and methanol's sticking on Si(001), with zero-point terms added, r²SCAN+rVV10 was off by 0.45 eV on average (123% of their mean size), and too low in each. On the same structures the error was 0.27 eV (74%) in HSE06-D3(BJ), 0.33 eV (92%) in rev-vdW-DF2, 0.15 eV (40%) in RPBE. An apparent activation energy of sticking is only a rough measure of the saddle's energy from the gas. No precursor was checked. RPBE has no dispersion term, so can put a state that dispersion binds, as it does a large adsorbed molecule, far too high. The methods' agreement is therefore also counted without it."], "members": [{"member": "Cl", "note": "Its value was withheld."}, {"member": "NEtMe", "note": "Its own record lists a doubt. ", "r²SCAN+rVV10": -4.24, "HSE06-D3(BJ)": -4.5, "rev-vdW-DF2": -3.46, "RPBE": 0.0, "ωB97M-V": -4.54}, {"member": "NMe₂", "note": "Its own record lists a doubt.", "r²SCAN+rVV10": -4.19, "HSE06-D3(BJ)": -4.4, "rev-vdW-DF2": -3.45, "RPBE": -0.43, "ωB97M-V": -4.45}], "agreement": {"margin": 0.03, "all methods but RPBE": {"on_each_member's_sign": {"agree": 2, "disagree": 0}, "on_each_pair's_order": {"agree": 0, "disagree": 0, "too_close_to_tell": 1}}, "all methods": {"on_each_member's_sign": {"agree": 1, "disagree": 0, "too_close_to_tell": 1}, "on_each_pair's_order": {"agree": 0, "disagree": 1}}, "HSE06-D3(BJ) against r²SCAN+rVV10": {"on_each_member's_sign": {"agree": 2, "disagree": 0}, "on_each_pair's_order": {"agree": 1, "disagree": 0}, "mean_difference": -0.235, "mean_absolute_difference_as_percent_of_the_mean_size": 5.6, "mean_absolute_difference_in_changes_between_members_as_percent_of_their_mean_size": 100.0}, "rev-vdW-DF2 against r²SCAN+rVV10": {"on_each_member's_sign": {"agree": 2, "disagree": 0}, "on_each_pair's_order": {"agree": 0, "disagree": 0, "too_close_to_tell": 1}, "mean_difference": 0.76, "mean_absolute_difference_as_percent_of_the_mean_size": 18.0, "mean_absolute_difference_in_changes_between_members_as_percent_of_their_mean_size": 80.0}, "ωB97M-V against r²SCAN+rVV10": {"on_each_member's_sign": {"agree": 2, "disagree": 0}, "on_each_pair's_order": {"agree": 1, "disagree": 0}, "mean_difference": -0.28, "mean_absolute_difference_as_percent_of_the_mean_size": 6.6, "mean_absolute_difference_in_changes_between_members_as_percent_of_their_mean_size": 80.0}, "RPBE against r²SCAN+rVV10": {"on_each_member's_sign": {"agree": 1, "disagree": 0, "too_close_to_tell": 1}, "on_each_pair's_order": {"agree": 0, "disagree": 1}, "mean_difference": 4.0, "mean_absolute_difference_as_percent_of_the_mean_size": 94.9, "mean_absolute_difference_in_changes_between_members_as_percent_of_their_mean_size": 960.0}}}]}